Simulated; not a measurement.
{"formula": "MnP2S6", "space_group": "R3", "property": "surface energy and band edges", "of": {"face": "(0 0 0 1)", "terminations": ["3 S, with P at 0.48 Å beneath it as cut", "3 S, with P at 0.49 Å beneath it as cut"]}, "method": {"name": "r²SCAN+rVV10 on a slab, with HSE06 for the band edges that are marked so", "program": "dft", "known_error": "Magnets with a gap are untested, and on ten faces of other crystals ionisation energies were on average 0.8 eV too low in r²SCAN and 0.4 eV off in HSE06, and up to 1.7 and 1.1 too low."}, "notes": ["The slab was started in the crystal's magnetic order, and no other was tried at the face.", "Layers, chains or molecules can stay where the learned potential left them, with forces under the limit, so the outer atoms' moves are unsure.", "The moments are sizes, for each element's outermost atoms, however deep those lie. Each is within a sphere whose radius is about 0.4 of its atom's shortest bond, so a change in that bond at the face changes the value by that alone.", "The cut breaks no bond between nearest neighbours.", "The slab's two sides differ, so its energy and stress are their means, and any pair of numbers is in the order of the terminations.", "The slab's atoms weren't shaken in DFT, so any distortion that orders the orbitals at the face may have been missed. In our tests with a U on six faces whose ions have a choice of orbitals, shaking lowered two surface energies, by 12 and 23%.", "The slab is bare and stoichiometric. A learned potential (PET-OMat) chose its cut and starting positions, from which r²SCAN+rVV10 relaxed it, with its middle held. A reconstruction may have been missed.", "The remaining notes are on the crystal's structure and ground state.", "Without a U, the gap in r²SCAN+rVV10 of a compound with moments on an open d shell can be several times too narrow.", "r²SCAN+rVV10 can choose the wrong magnetic order, or give one to a crystal that really has none."], "structure": {"cell": {"a": 5.838, "c": 19.086}, "sites": [["Mn", "3a", 0, 0, 0], ["P", "3a", 0, 0, 0.2766], ["P", "3a", 0, 0, 0.3893], ["S", "9b", 0.0111, 0.3157, 0.0817], ["S", "9b", 0.0101, 0.6953, 0.9182]], "relaxed_in": "r²SCAN+rVV10", "starting_structure": "a calculated one from the Alexandria database", "slab": {"atoms": 27, "thickness_A": 19.1, "surface_cell": {"a": 5.84, "b": 5.84, "gamma": 120.0}}}, "values": {"mean_surface_energy_J_per_m2": 0.14, "cleavage_energy_meV_per_A2": 17.9, "ionisation_energy_eV": [6.38, 6.5], "electron_affinity_eV": [5.62, 5.74], "ionisation_energy_hse06_eV": [6.73, 6.84], "electron_affinity_hse06_eV": [5.66, 5.77], "mean_tensile_surface_stress_averaged_over_directions_N_per_m": 0.0, "outer_atoms_move_out_from_slab_middle_A": [{"S": 0.02}, {"S": 0.02}], "moment_within_spheres_of_topmost_atoms_μB": [{"Mn": 3.12}, {"Mn": 3.11}], "their_moment_within_spheres_in_the_crystal_μB": [{"Mn": 3.11}, {"Mn": 3.11}]}, "ground_state": {"method": "r²SCAN+rVV10", "program": "dft", "energy_above_hull_meV_per_atom": 41, "magnetic_order": "ferromagnetic"}, "run_times": {"this_property": ["The learned potential PET-OMat, first guess at the structure, which DFT may not use (9 atoms): 9 s on 4 vCPUs (Intel Xeon).", "The learned potential PET-OMat, screening and relaxations of candidate slabs (at most 96 atoms, 13 faces): 2.9 min on 16 vCPUs (AMD EPYC).", "r²SCAN+rVV10 single point, 3 runs (25 k-points, spin-polarised, cell with vacuum): from 9 s (18 atoms) to 39 s (27 atoms) on 16 vCPUs, summing to 68 s.", "r²SCAN+rVV10 single point, 2 runs (spin-polarised): 26 s (18 atoms, 9 k-points, cell with vacuum) and 45 s (9 atoms, 150 k-points) on 4 vCPUs (Intel Xeon).", "r²SCAN+rVV10 relaxation in a fixed cell, 2 runs (16 k-points, spin-polarised, cell with vacuum, 4 steps): 12 s (18 atoms) and 20 s (27 atoms) on 16 vCPUs (AMD EPYC).", "r²SCAN+rVV10 single point with band energies (27 atoms, 25 k-points, bands at 14 k-points, spin-polarised, cell with vacuum): 26 s on 16 vCPUs (AMD EPYC).", "r²SCAN+rVV10 single point with band energies, 2 runs (9 atoms, bands at 1 k-point, spin-polarised): 12 s (50 k-points) and 16 s (100 k-points) on 4 vCPUs (Intel Xeon).", "HSE06 single point with band energies, 2 runs (9 atoms, 50 k-points, bands at 3 k-points, spin-polarised): 31 to 36 s each on 16 vCPUs (AMD EPYC).", "PBEsol+U single point, 6 runs (9 atoms, 16 k-points, spin-polarised): 5 to 9 s each on 4 vCPUs (AMD EPYC), summing to 45 s.", "PBEsol+U search for the lowest filling of the orbitals (9 atoms, 16 k-points, spin-polarised, light settings): 5 s on 4 vCPUs (AMD EPYC).", "HSE06 single point (18 atoms, 9 k-points, spin-polarised, cell with vacuum): 35 s on 16 vCPUs (AMD EPYC).", "Together these used 2.0 vCPU-hours."]}}